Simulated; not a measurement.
{"formula": "HfCo6P4", "space_group": "P-6m2", "property": "Bader charges", "method": {"name": "r²SCAN, with Bader's analysis of the density", "program": "our DFT code", "known_error": "In our tests on over 100 crystals, our DFT code's and VASP's mean charges of an element differed by 0.01 e in the median, and by about 0.3 e at most, in perchlorates, where our DFT code's match a calculation with all the electrons."}, "notes": ["Sites are numbered by element in the order of the structure's list, and are given only where an element's atoms differ by 0.05 e or more.", "A Bader charge is not an oxidation state: in a salt it's usually smaller, and in an alloy it also counts how the atoms share the space.", "Our own script averages the atoms' charges, and gives any maximum of the density on a bond between two like atoms of a non-metal or metalloid to those atoms.", "Electrons between the atoms, as in an electride, count as an atom's unless the density has a maximum there.", "The values leave out spin–orbit coupling.", "The remaining notes are on the crystal's structure and ground state.", "r²SCAN puts the magnetic metals Cr, Fe and Co too low in energy beside many of their compounds, so one that has been made can seem unstable, most of all where that element is among its competing phases.", "r²SCAN can give a metal moments that are too large, or that the real one lacks, and can choose the wrong order."], "structure": {"cell": {"a": 6.46, "c": 3.451}, "sites": [["Hf", "1a", 0, 0, 0], ["Co", "3j", 0.5337, 0.4663, 0], ["Co", "3k", 0.1993, 0.8007, 0.5], ["P", "1c", "1/3", "2/3", 0], ["P", "3k", 0.812, 0.188, 0.5]], "relaxed_in": "r²SCAN", "starting_structure": "a calculated one, made by putting other elements into a structure from the Materials Project or the Crystallography Open Database and relaxing it with the learned potential PET-OMat"}, "values": {"mean_charges_e": {"Hf": 1.83, "Co": 0.13, "P": -0.65}, "charges_of_unlike_sites_e": {"Co1": 0.23, "Co2": 0.03, "P1": -0.59, "P2": -0.67}, "mean_basin_volumes_Å3": {"Hf": 12.2, "Co": 9.9, "P": 13.3}}, "ground_state": {"method": "r²SCAN", "program": "our DFT code", "energy_above_hull_meV_per_atom": 41, "magnetic_order": "ferromagnetic"}, "run_times": {"this_property": ["Our DFT code, r²SCAN single point with Bader charges (11 atoms, 896 k-points, spin-polarised): 83 s on 16 vCPUs (AMD EPYC)."]}}